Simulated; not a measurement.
{"formula": "Ti2Mn3Al", "space_group": "P4/mmm", "property": "optical response and colour of a metal", "method": {"name": "r²SCAN", "program": "dft", "known_error": "In our tests on 21 metals, its reflectance near 633 nm missed the measured one by 4 percentage points in the median, but by 19 to 28 in copper, TiN and AuAl₂, and in an earlier test by 38 in VN."}, "notes": ["The spectrum is that of independent particles, without local fields or spin–orbit coupling. The free electrons' damping isn't calculated, but taken as 0.1 eV. The transitions between bands are smeared by 0.1 eV, and their lifetimes, which would smooth peaks and dips, are left out.", "A reflectance is a flat surface's at normal incidence, and the colour is that of its mirror reflection in daylight. They and ε are means over polarisations. The film is free-standing and has that mean ε, and the sunlight is AM1.5G. The sphere is far smaller than the wavelength, and a value for a range is a mean over photon energy. The dip is the lowest clear local minimum from 390 to 750 nm, and its place is only rough.", "These are the figures of the magnetic order that is given, and can change much with that order. The plasma energy and colour can be far off if the moments are false.", "The lowest plasmon is taken as the first energy at which ε₁ rises through zero with an ε₂ under 2, or under 5 if that zero is sharp. The strongest peak of energy loss can lie far higher. Over 8 eV ε₁ often grazes zero, so the plasmon can be many eV wide, and another zero could have counted. Its energy hasn't been tested against measurement.", "The remaining notes are on the crystal's structure and ground state.", "r²SCAN can give a metal moments that are too large, or that the real one lacks, and can choose the wrong order.", "r²SCAN's large moments on Mn made several metals' volumes over 5% too large in our tests."], "values": {"unscreened_plasma_energy_of_free_electrons_eV": 3.77, "least_unscreened_plasma_energy_over_polarisations_eV": 0.79, "polarisation_of_plasmon_and_onset": "across c", "lowest_plasmon_eV": 17.03, "interband_onset_eV": null, "reflectance_percent": {"450 nm": 45, "550 nm": 45, "633 nm": 49, "650 nm": 50}, "permittivity_at_633_nm": {"ε1": 1.8, "ε2": 17}, "dip_in_reflectance": {"wavelength_nm": 420, "reflectance_percent": 43}, "interband_ε2": {"0.5 eV": 37, "0.75 eV": 51, "1 eV": 35, "1.25 eV": 22, "1.5 eV": 17, "2 eV": 17, "3 eV": 15, "5 eV": 9.5}, "colour_CIELAB": {"L*": 74, "a*": 2, "b*": 2, "C*": 3}, "sunlight_absorbed_by_an_opaque_piece_percent": 46, "daylight_through_a_10_nm_film_percent": 28, "width_of_hyperbolic_range_eV": 0.19, "absorption_of_a_small_sphere_in_water_um2_per_um3": {"400 to 700 nm": 14, "700 to 1350 nm": 6.2}, "mean_interband_ε2_from_800_to_2500_nm": 33}, "structure": {"cell": {"a": 3.155, "c": 8.796}, "sites": [["Ti", "2g", 0, 0, 0.1736], ["Mn", "1c", 0.5, 0.5, 0], ["Mn", "2h", 0.5, 0.5, 0.3333], ["Al", "1b", 0, 0, 0.5]], "relaxed_in": "r²SCAN", "starting_structure": "a calculated one from the Alexandria database"}, "ground_state": {"method": "r²SCAN", "program": "dft", "energy_above_hull_meV_per_atom": 46, "magnetic_order": "antiferromagnetic"}, "notes_on_the_results": {"notes": ["The free electrons' plasma energy is 3.77 eV (4.6 across c and 0.8 along c). The plasmon is given for light polarised across c, where the crystal conducts best. That polarisation's ε₁ first rises through zero at 1.43 eV, but with an ε₂ of 17 that is too damped to count as a plasmon. The lowest zero that is sharp, or has little loss, is the plasmon at 17.03 eV.", "Up to 8 eV, the mean ε₂ of the transitions between bands has local peaks of 52 at 0.7 eV and 18 at 3.6 eV. For light polarised across c, the ε₂ of the transitions between bands is already over 1 at 0.3 eV, the lowest energy that is looked at, so no onset is given. A clear window, in which it stays under 1 just above the plasmon, is looked for only where the plasmon lies under 5 eV.", "At 633 nm, depending on the polarisation, it reflects 47% across c and 55% along c, a contrast of 8 points.", "The absorption of a small sphere of it in water has no strong, clear peak between 0.5 and 5 eV, but rises to 56 μm² per μm³ by 5 eV. The sphere's plasmon needs ε₁ near −3.5 and a small ε₂.", "From 0.3 eV, the lowest energy that is looked at, to 0.49 eV the crystal is hyperbolic: ε₁ is negative for one polarisation and positive for another, and in both larger in size than ε₂. The loss matters least at 0.36 eV, where ε is −128 + 81i across c and 63 + 42i along c. Its upper end is set by the positive ε₁, and just beyond it ε is 61 + 61i along c."]}, "run_times": {"this_property": ["r²SCAN single point with independent-particle optics (12 atoms, 512 k-points, 128-point k-mesh for the optics, 180 bands, k·p interpolation between the k-points, spin-polarised): 78 s on 16 vCPUs (Intel Xeon)."]}}